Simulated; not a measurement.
{"formula": "BaCuInSe3", "space_group": "Cmcm", "property": "refractive index and optical absorption", "method": {"name": "r²SCAN+rVV10 by independent particles, moved to HSE06's gap, without excitons, local fields, phonons or spin–orbit coupling", "program": "dft", "known_error": "In our tests on 54 crystals with direct gaps over 1.2 eV, it missed the refractive index measured below the gap by 3% on average, while Abbe numbers were about a quarter too high, and absorption near the edge was often only half the measured."}, "notes": ["The onsets share the error of HSE06's gap. In our tests on 80 compounds of Cu or Ag, HSE06 missed the measured gap by 0.35 eV on average, and was usually too narrow.", "The remaining notes are on the crystal's structure and ground state.", "r²SCAN+rVV10 puts Cu's and Ag's filled d levels too high, so such a compound's gap is typically 0.6 to 1.1 eV too narrow, and can close."], "caution": "Some of these results are doubtful; see the notes after them.", "structure": {"cell": {"a": 4.119, "b": 13.464, "c": 10.62}, "sites": [["Ba", "4c", 0, 0.2519, 0.25], ["Cu", "4c", 0, 0.541, 0.25], ["In", "4a", 0, 0, 0], ["Se", "4c", 0, 0.9384, 0.25], ["Se", "8f", 0, 0.3663, 0.5507]], "relaxed_in": "r²SCAN+rVV10", "starting_structure": "a calculated one from the Open Quantum Materials Database"}, "values": {"refractive_index_at_long_wavelengths": 2.95, "electronic_permittivity": 8.72, "refractive_index_at_589_nm": 3.26, "refractive_index_at_589_nm_by_polarisation": {"along a": 3.53, "along b": 2.9, "along c": 3.36}, "birefringence_at_long_wavelengths": 0.022, "birefringence_at_589_nm": 0.634, "abbe_number": null, "onset_of_direct_absorption_at_1_per_μm_eV": 0.96, "onset_above_band_gap_eV": 0.1, "onset_of_direct_absorption_at_10_per_μm_eV": 2.05, "direct_absorption_at_589_nm_per_μm": 13, "efficiency_of_an_ideal_solar_cell_0.5_μm_thick_by_direct_absorption_percent": 26.3}, "ground_state": {"method": "r²SCAN+rVV10", "program": "dft", "energy_above_hull_meV_per_atom": 48, "magnetic_order": "none"}, "notes_on_the_results": {"notes": ["Every transition is moved up by 0.59 eV, which makes the least direct gap 0.85 eV, as in HSE06. That is also its band gap.", "The transition across r²SCAN+rVV10's least direct gap, at Γ, is weak: its Kane energy 2|p|²/m is 0.38 eV, as a mean over polarisations (1.1 along a, 0.00 along b and 0.00 along c). The first transition at that point whose mean Kane energy is 1 eV or more lies 0.12 eV higher.", "Some polarisation reaches 1 per μm at 0.88 eV, and at 1.02 eV all of them do, a spread of 0.14 eV. By axis, it is first reached at 0.88 eV along a, 0.96 eV along b and 1.02 eV along c.", "Up to 8 eV, the mean ε₂, smoothed by 0.1 eV, has peaks of 4.4 at 2.3 eV and 10 at 5.2 eV.", "Light of 589 nm lies above the direct gap, so the index there is the real part of a complex one, which we haven't tested and which can change fast with the wavelength. The mean index doesn't rise from 656 nm to 486, where it is 3.11 and 2.83, so it has no Abbe number.", "Sunlight (AM1.5G) offers 52.2 mA/cm² above the band gap of 0.85 eV, of which a film 500 nm thick on a mirror, with no reflection at its front, absorbs 50.3. With only the radiative loss of a perfect absorber with that gap, a film's efficiency would be 26.3%. That is as uncertain as the absorption near the edge.", "The shift exceeds the gap that it corrects, so the strength of the absorption near the edge is uncertain.", "Spin–orbit coupling, which is left out, narrows the least direct gap by 0.07 eV, and may move the onsets by as much."]}, "run_times": {"this_property": ["HSE06 single point with band energies, 2 runs (12 atoms, 81 k-points): 47 s (bands at 4 k-points) and 49 s (bands at 5 k-points) on 16 vCPUs (AMD EPYC).", "HSE06 single point (12 atoms, 81 k-points): 31 s on 16 vCPUs (AMD EPYC).", "r²SCAN+rVV10 single point with independent-particle optics (12 atoms, 108 k-points, 155 bands, k·p interpolation between the k-points): 1.7 min on 4 vCPUs (AMD EPYC).", "r²SCAN+rVV10 single point with independent-particle optics (12 atoms, 108 k-points, 1 k-point for the optics, 26 empty bands): 50 s on 4 vCPUs (AMD EPYC).", "Together these used 44 vCPU-minutes."]}}